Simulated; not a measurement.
{"material": "TiN(001) on WSi₂(101) (molybdenum disilicide structure)", "family": "metal films on silicides and a germanide", "design": {"metal": "TiN(001)", "substrate": "WSi2(101)"}, "interface": "TiN(001) on WSi₂(101) (molybdenum disilicide structure)", "metal_structure": "rock salt", "model": "A clean film on a clean face, at 0 K. It is strained to a common cell with at least six of its atoms to a layer, and never to a smaller one or a multiple of that, even where the two lattices match, so it usually meets the face at many different sites. The work of adhesion is the work to part them, or twice the metal's surface energy if that is less. The contact angle follows from it by the Young–Dupré equation.", "method": "r²SCAN+rVV10 with PAW at 450 eV, in the DFT code. The learned potential PET-MAD searched for the face's reconstruction and the film's placing, and DFT relaxed the lowest that it found, with the ceramic's lower half held and the film's outer layers rigid. There is no dipole correction. Each material's crystal and surface energy, and an insulator's band edges, were calculated once beforehand, and aren't among this design's timed runs.", "check_against_measurements": {"summary": "No measurement of wetting was found for these crystals, so the values are unchecked. On insulating oxides and halides, the same method's changes were 0.73 J/m² off, against 0.84 for predicting none.", "properties": {}}, "warnings": ["The film is perfectly ordered, and none of its elements is let gather at a face. Its contact angle is only formal."], "work_of_adhesion_J_per_m2": 1.89, "work_to_part_J_per_m2": 1.89, "work_to_part_before_sides_relax_J_per_m2": 2.78, "work_to_part_by_PET_MAD_J_per_m2": 1.04, "given_back_as_sides_relax_J_per_m2": {"film": 0.75, "ceramic": 0.14}, "contact_angle_degrees": 87, "metal_surface_energy_J_per_m2": 1.78, "ceramic_surface_energy_mean_of_both_faces_J_per_m2": 2.57, "first_layer_above_highest_ceramic_atom_angstrom": 1.93, "first_layer_to_nearest_ceramic_atom": {"N–Si": {"least_angstrom": 1.94, "mean_angstrom": 2.49, "film_atoms": 9, "film_atoms_near_the_least": 4, "near_means_within_angstrom": 0.35}, "N–W": {"least_angstrom": 3.36, "mean_angstrom": 3.55, "film_atoms": 9, "film_atoms_near_the_least": 8, "near_means_within_angstrom": 0.35}, "Ti–Si": {"least_angstrom": 2.54, "mean_angstrom": 2.69, "film_atoms": 9, "film_atoms_near_the_least": 9, "near_means_within_angstrom": 0.35}, "Ti–W": {"least_angstrom": 2.83, "mean_angstrom": 3.27, "film_atoms": 9, "film_atoms_near_the_least": 4, "near_means_within_angstrom": 0.35}}, "in_the_top_angstrom_of_a_cell_of_the_bare_face": "1 Si and 1 W", "area_angstrom2": 81.1, "film_principal_strains": [0.0278, -0.0183], "angle_as_laid_between_film_shortest_in_plane_bond_and_face_shortest_repeat_degrees": 25.6, "k_mesh": [3, 3, 1], "crystals": ["WSi₂ is indexed in I4/mmm, with a = 3.205 Å, c = 7.796 Å, as DFT relaxed it. It started from the Crystallography Open Database's entry 1532195, which PET-MAD relaxed first."], "structure_relaxed_by_PET_MAD": {"cell_angstrom": [[6.739, -5.992, 0.0], [3.418, 8.988, 0.0], [0.0, 0.0, 27.229]], "elements": ["Si", "Si", "Si", "Si", "Si", "Si", "W", "W", "W", "W", "W", "W", "Si", "Si", "Si", "Si", "Si", "Si", "Si", "Si", "Si", "Si", "Si", "Si", "W", "W", "W", "W", "W", "W", "Si", "Si", "Si", "Si", "Si", "Si", "Si", "Si", "Si", "Si", "Si", "Si", "W", "W", "W", "W", "W", "W", "Si", "Si", "Si", "Si", "Si", "Si", "Ti", "Ti", "Ti", "Ti", "Ti", "Ti", "Ti", "Ti", "Ti", "N", "N", "N", "N", "N", "N", "N", "N", "N", "Ti", "Ti", "Ti", "Ti", "Ti", "Ti", "Ti", "Ti", "Ti", "N", "N", "N", "N", "N", "N", "N", "N", "N", "Ti", "Ti", "Ti", "Ti", "Ti", "Ti", "Ti", "Ti", "Ti", "N", "N", "N", "N", "N", "N", "N", "N", "N", "Ti", "Ti", "Ti", "Ti", "Ti", "Ti", "Ti", "Ti", "Ti", "N", "N", "N", "N", "N", "N", "N", "N", "N"], "positions_angstrom": [[3.522, 7.235, 5.5], [1.244, 1.242, 5.5], [6.892, 4.239, 5.5], [2.383, 4.239, 5.5], [4.613, -1.754, 5.5], [5.752, 1.242, 5.5], [2.324, -0.885, 6.45], [3.463, 2.111, 6.45], [5.693, -3.881, 6.45], [4.603, 5.107, 6.45], [6.833, -0.885, 6.45], [7.972, 2.111, 6.45], [0.038, -0.015, 7.328], [1.177, 2.981, 7.328], [3.407, -3.011, 7.328], [2.316, 5.977, 7.328], [4.546, -0.015, 7.328], [5.686, 2.981, 7.328], [4.574, 6.834, 8.339], [2.296, 0.842, 8.339], [7.944, 3.838, 8.339], [3.435, 3.838, 8.339], [5.665, -2.155, 8.339], [6.804, 0.842, 8.339], [3.418, -1.3, 9.342], [4.558, 1.696, 9.342], [6.788, -4.296, 9.342], [5.697, 4.692, 9.342], [7.927, -1.3, 9.342], [9.066, 1.696, 9.342], [1.166, -0.436, 10.35], [2.28, 2.538, 10.346], [4.52, -3.444, 10.353], [3.445, 5.568, 10.345], [5.681, -0.431, 10.335], [6.804, 2.554, 10.336], [5.704, 6.406, 11.326], [3.425, 0.421, 11.325], [9.086, 3.445, 11.331], [4.557, 3.425, 11.315], [6.778, -2.612, 11.368], [7.941, 0.417, 11.3], [3.473, 7.296, 12.269], [1.182, 1.25, 12.289], [6.781, 4.268, 12.27], [2.283, 4.297, 12.246], [4.549, -1.685, 12.246], [5.676, 1.283, 12.26], [2.319, -0.979, 13.314], [3.336, 2.174, 13.132], [5.297, -3.714, 13.487], [4.428, 5.15, 13.359], [6.774, -0.889, 13.312], [7.875, 2.115, 13.077], [11.158, -3.208, 15.425], [9.229, -5.335, 15.408], [10.702, 1.29, 15.346], [8.9, -1.182, 15.013], [7.068, -3.55, 15.414], [8.519, 3.166, 15.358], [6.643, 0.975, 15.378], [11.399, -7.321, 14.994], [13.064, -0.92, 15.322], [11.309, -5.305, 15.457], [9.36, -7.55, 15.254], [10.971, -0.966, 15.284], [9.049, -3.243, 15.505], [7.16, -5.613, 15.46], [8.707, 0.978, 15.46], [6.795, -1.256, 15.225], [4.944, -3.599, 15.366], [13.181, -2.949, 15.482], [13.19, -2.944, 17.537], [11.305, -5.327, 17.522], [9.42, -7.618, 17.478], [10.933, -0.943, 17.486], [9.044, -3.25, 17.534], [7.163, -5.629, 17.531], [8.699, 1.001, 17.507], [6.801, -1.284, 17.477], [4.911, -3.581, 17.482], [11.117, -3.122, 17.498], [9.234, -5.452, 17.5], [10.77, 1.197, 17.463], [8.872, -1.126, 17.462], [6.974, -3.448, 17.484], [8.515, 3.204, 17.478], [6.632, 0.865, 17.486], [11.478, -7.456, 17.436], [13.006, -0.784, 17.446], [11.12, -3.123, 19.616], [9.231, -5.453, 19.616], [10.761, 1.205, 19.616], [8.873, -1.126, 19.616], [6.985, -3.456, 19.616], [8.515, 3.202, 19.616], [6.627, 0.872, 19.616], [11.478, -7.45, 19.616], [13.008, -0.793, 19.616], [11.299, -5.287, 19.616], [9.41, -7.617, 19.616], [10.94, -0.959, 19.616], [9.052, -3.289, 19.616], [7.164, -5.62, 19.616], [8.694, 1.038, 19.616], [6.806, -1.292, 19.616], [4.918, -3.622, 19.616], [13.187, -2.956, 19.616], [13.187, -2.956, 21.729], [11.299, -5.287, 21.729], [9.41, -7.617, 21.729], [10.94, -0.959, 21.729], [9.052, -3.289, 21.729], [7.164, -5.62, 21.729], [8.694, 1.038, 21.729], [6.806, -1.292, 21.729], [4.918, -3.622, 21.729], [11.12, -3.123, 21.729], [9.231, -5.453, 21.729], [10.761, 1.205, 21.729], [8.873, -1.126, 21.729], [6.985, -3.456, 21.729], [8.515, 3.202, 21.729], [6.627, 0.872, 21.729], [11.478, -7.45, 21.729], [13.008, -0.793, 21.729]]}, "structure_relaxed_by_DFT": {"cell_angstrom": [[6.739, -5.992, 0.0], [3.418, 8.988, 0.0], [0.0, 0.0, 27.229]], "elements": ["Si", "Si", "Si", "Si", "Si", "Si", "W", "W", "W", "W", "W", "W", "Si", "Si", "Si", "Si", "Si", "Si", "Si", "Si", "Si", "Si", "Si", "Si", "W", "W", "W", "W", "W", "W", "Si", "Si", "Si", "Si", "Si", "Si", "Si", "Si", "Si", "Si", "Si", "Si", "W", "W", "W", "W", "W", "W", "Si", "Si", "Si", "Si", "Si", "Si", "Ti", "Ti", "Ti", "Ti", "Ti", "Ti", "Ti", "Ti", "Ti", "N", "N", "N", "N", "N", "N", "N", "N", "N", "Ti", "Ti", "Ti", "Ti", "Ti", "Ti", "Ti", "Ti", "Ti", "N", "N", "N", "N", "N", "N", "N", "N", "N", "Ti", "Ti", "Ti", "Ti", "Ti", "Ti", "Ti", "Ti", "Ti", "N", "N", "N", "N", "N", "N", "N", "N", "N", "Ti", "Ti", "Ti", "Ti", "Ti", "Ti", "Ti", "Ti", "Ti", "N", "N", "N", "N", "N", "N", "N", "N", "N"], "positions_angstrom": [[3.522, 7.235, 5.5], [1.244, 1.242, 5.5], [6.892, 4.239, 5.5], [2.383, 4.239, 5.5], [4.613, -1.754, 5.5], [5.752, 1.242, 5.5], [2.324, -0.885, 6.45], [3.463, 2.111, 6.45], [5.693, -3.881, 6.45], [4.603, 5.107, 6.45], [6.833, -0.885, 6.45], [7.972, 2.111, 6.45], [0.038, -0.015, 7.328], [1.177, 2.981, 7.328], [3.407, -3.011, 7.328], [2.316, 5.977, 7.328], [4.546, -0.015, 7.328], [5.686, 2.981, 7.328], [4.574, 6.834, 8.339], [2.296, 0.842, 8.339], [7.944, 3.838, 8.339], [3.435, 3.838, 8.339], [5.665, -2.155, 8.339], [6.804, 0.842, 8.339], [3.418, -1.3, 9.342], [4.558, 1.696, 9.342], [6.788, -4.296, 9.342], [5.697, 4.692, 9.342], [7.927, -1.3, 9.342], [9.066, 1.696, 9.342], [1.174, -0.435, 10.352], [2.291, 2.541, 10.334], [4.531, -3.445, 10.339], [3.447, 5.556, 10.339], [5.688, -0.439, 10.336], [6.813, 2.554, 10.33], [5.697, 6.411, 11.33], [3.42, 0.415, 11.337], [9.081, 3.446, 11.352], [4.556, 3.425, 11.33], [6.786, -2.607, 11.364], [7.936, 0.417, 11.321], [3.452, 7.294, 12.254], [1.163, 1.272, 12.3], [6.764, 4.293, 12.247], [2.273, 4.302, 12.237], [4.537, -1.689, 12.233], [5.666, 1.292, 12.255], [2.308, -0.966, 13.277], [3.333, 2.171, 13.099], [5.363, -3.755, 13.385], [4.407, 5.146, 13.334], [6.762, -0.905, 13.304], [7.859, 2.15, 13.077], [11.142, -3.228, 15.356], [9.213, -5.341, 15.377], [10.698, 1.312, 15.299], [8.895, -1.178, 15.11], [7.05, -3.567, 15.379], [8.514, 3.156, 15.314], [6.644, 0.979, 15.348], [11.4, -7.315, 15.034], [13.064, -0.945, 15.291], [11.29, -5.323, 15.434], [9.36, -7.57, 15.232], [10.974, -0.959, 15.259], [9.04, -3.255, 15.43], [7.145, -5.632, 15.441], [8.697, 0.952, 15.44], [6.787, -1.27, 15.217], [4.95, -3.606, 15.312], [13.175, -2.959, 15.435], [13.203, -2.949, 17.464], [11.308, -5.352, 17.458], [9.42, -7.625, 17.397], [10.954, -0.922, 17.421], [9.064, -3.236, 17.453], [7.167, -5.638, 17.472], [8.702, 0.974, 17.439], [6.803, -1.283, 17.412], [4.92, -3.553, 17.418], [11.128, -3.134, 17.435], [9.232, -5.447, 17.453], [10.77, 1.207, 17.41], [8.88, -1.135, 17.402], [6.99, -3.465, 17.435], [8.518, 3.2, 17.433], [6.632, 0.872, 17.439], [11.479, -7.454, 17.382], [13.018, -0.8, 17.4], [11.124, -3.131, 19.558], [9.236, -5.461, 19.558], [10.766, 1.197, 19.558], [8.878, -1.134, 19.558], [6.99, -3.464, 19.558], [8.52, 3.194, 19.558], [6.632, 0.864, 19.558], [11.482, -7.459, 19.558], [13.012, -0.801, 19.558], [11.303, -5.295, 19.558], [9.415, -7.625, 19.558], [10.945, -0.967, 19.558], [9.057, -3.298, 19.558], [7.169, -5.628, 19.558], [8.699, 1.03, 19.558], [6.811, -1.3, 19.558], [4.922, -3.63, 19.558], [13.192, -2.965, 19.558], [13.191, -2.965, 21.671], [11.303, -5.295, 21.671], [9.415, -7.625, 21.671], [10.945, -0.967, 21.671], [9.057, -3.298, 21.671], [7.169, -5.628, 21.671], [8.699, 1.03, 21.671], [6.811, -1.3, 21.671], [4.922, -3.63, 21.671], [11.124, -3.131, 21.671], [9.236, -5.461, 21.671], [10.766, 1.197, 21.671], [8.878, -1.134, 21.671], [6.99, -3.464, 21.671], [8.52, 3.194, 21.671], [6.632, 0.864, 21.671], [11.482, -7.459, 21.671], [13.012, -0.801, 21.671]]}, "run_times": ["search of a film's placings with PET-MAD (126 atoms): 112 s on 16 vCPUs (AMD EPYC).", "r²SCAN+rVV10 relaxation of a slab, 5 runs (54 to 126 atoms): 28 to 250 s each on 16 vCPUs (AMD EPYC)."]}